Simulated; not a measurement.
{"formula": "RaGdCuO2(BO3)", "space_group": "P4bm", "property": "a calculation that gave no result", "of": {"calculation": "a fit to the energies of spin orders", "settings": {"transition": "Néel"}}, "method": {"name": "a fit to the energies of spin orders, for the crystal as relaxed in r²SCAN+U (U = 3 eV on Cu)", "program": "The DFT code for the ground state"}, "notes": ["The remaining notes are on the crystal's structure and ground state.", "Nearly all the compounds of Ra from which the hull is built are copies of like elements' compounds, so a missing competing phase is likelier than usual.", "In our tests on ten oxides and oxychlorides of divalent Cu, the gap in r²SCAN with a U missed measured ones by 0.4 eV on average, and was from 1.0 too narrow to 0.4 too wide.", "r²SCAN+U can choose the wrong magnetic order, or give one to a crystal that really has none."], "caution": "The crystal's structure or ground state is in some doubt; see the notes after the results.", "structure": {"cell": {"a": 5.514, "c": 7.594}, "sites": [["Ra", "2a", 0, 0, 0], ["Gd", "2a", 0, 0, 0.4944], ["Cu", "2b", 0.5, 0, 0.2861], ["B", "2b", 0.5, 0, 0.7473], ["O", "2b", 0.5, 0, 0.9296], ["O", "4c", 0.1554, 0.6554, 0.6596], ["O", "4c", 0.2531, 0.7531, 0.2993]], "relaxed_in": "r²SCAN+U (U = 3 eV on Cu)", "starting_structure": "a guess, made by putting other elements into another crystal's structure, with its cell estimated from like compounds, by learned potentials and a fit to DFT's volumes"}, "ground_state": {"method": "r²SCAN+U", "program": "dft", "energy_above_hull_meV_per_atom": 0, "magnetic_order": "antiferromagnetic", "kind_of_order_is_decided_in_this_method": false}, "notes_on_the_results": {"notes": ["The calculation in r²SCAN+U (U = 3 eV on Cu) gave no ordering temperature. The couplings were to be fitted to the energies of collinear orders. 14 runs were made, in cells of up to 36 atoms, of which 7 are left out, for moments that changed their sizes or directions. The k-meshes have 24 to 36 points. That leaves too few to fix the couplings, so there are no values. Spins that turn over or change size with their order don't follow a Heisenberg model.", "The remaining notes are on the crystal's structure and ground state.", "The magnetic order is undecided, since the lowest states are too close to rank with confidence."]}, "run_times": {"this_calculation": ["r²SCAN+U single point, 9 runs (spin-polarised): from 63 s (18 atoms, 36 k-points) to 6.8 min (36 atoms, 18 k-points) on 4 vCPUs (Intel Xeon), summing to 35 min.", "r²SCAN+U single point, 5 runs (36 atoms, spin-polarised): from 32 s (3×3×3 k-mesh) to 2.1 min (24 k-points) on 16 vCPUs, summing to 6.0 min.", "Together these used 3.9 vCPU-hours."]}}